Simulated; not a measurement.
{"formula": "MgVO3", "space_group": "P-1", "property": "effective masses", "method": {"name": "r²SCAN+U without spin–orbit coupling or phonons, as the bare bands' conductivity masses, averaged over each edge's carriers at 300 K", "program": "The DFT code and BoltzTraP2 26.3.1", "known_error": "We have no test on magnets or on bands as narrow as its electrons' and holes', whose masses depend strongly on the functional and the U, and whose real carriers often hop as small polarons."}, "notes": ["A carrier's mass is the harmonic mean over directions.", "The distance to the next band is the least at one k-point, among the states within 0.1 eV of the edge.", "The moments are held in their order, which a real crystal may have lost at 300 K. Another order, even of nearly the same energy, can halve or double a heavy mass.", "These masses can depend strongly on the U, and with the same U two codes differed by a quarter in one of our tests. Real carriers in such a crystal may hop as small polarons, which are left out.", "The remaining notes are on the crystal's structure and ground state.", "r²SCAN+U can choose the wrong magnetic order, or give one to a crystal that really has none.", "A U can give moments to a compound with one d electron that really has none, as it does the metal SrVO₃, and VO₂, whose ions really pair.", "With a U, an order of the d orbitals can distort a crystal far more than it really does."], "caution": "Some of these results are doubtful; see the notes after them.", "values": {"electron_mass_mₑ": 11, "electron_masses_by_direction_mₑ": {"at 9° from c": 5.1, "at 19° from [11−1]": 26, "at 16° from the normal to the ac plane": 38}, "electron_density_of_states_mass_mₑ": 15, "effective_density_of_conduction_states_at_300_K_per_cm3": 1.4e+21, "distance_to_the_next_conduction_band_of_its_spin_eV": 0.01, "hole_mass_mₑ": 8.6, "hole_masses_by_direction_mₑ": {"at 26° from [10−1]": 5.6, "at 20° from b": 7.9, "at 12° from [1−11]": 24}, "hole_density_of_states_mass_mₑ": 10, "effective_density_of_valence_states_at_300_K_per_cm3": 8e+20, "distance_to_the_next_valence_band_of_its_spin_eV": 0.0}, "structure": {"cell": {"a": 4.935, "b": 5.025, "c": 5.398, "alpha": 62.42, "beta": 64.27, "gamma": 61.15}, "sites": [["Mg", "2i", 0.1499, 0.1411, 0.0675], ["V", "2i", 0.3564, 0.3368, 0.4483], ["O", "2i", 0.0753, 0.4438, 0.2646], ["O", "2i", 0.2704, 0.9363, 0.7396], ["O", "2i", 0.4661, 0.7229, 0.2617]], "relaxed_in": "r²SCAN+U (U = 1 eV on V)", "starting_structure": "a calculated one from the Alexandria database"}, "ground_state": {"method": "r²SCAN+U", "program": "dft", "energy_above_hull_meV_per_atom": 21, "magnetic_order": "antiferromagnetic"}, "notes_on_the_results": {"notes": ["The gap of these bands, 1.38 eV, is well under HSE06's, 3.00, but HSE06 can overstate the gaps of such compounds, so either may be the nearer.", "The magnetic cell is twice as large as the crystal's primitive cell. That folds the bands, so the next band can be the same one, brought from another wavevector.", "The remaining notes are on the crystal's structure and ground state.", "The crystal's relaxation began in space group R-3 with 10 atoms in the primitive cell, and didn't keep that symmetry.", "The crystal lies 21 meV per atom above another structure of this formula, one from the Materials Project in space group Cmcm.", "Against the structure on which the magnetic orders were first compared, the lowest one's relaxation strains the crystal by up to 2.4% and shifts atoms by up to 0.08 Å."]}, "run_times": {"this_property": ["r²SCAN+U single point with band energies, 5 runs (20 atoms, 224 k-points, spin-polarised): from 29 s (bands at 2 k-points) to 1.7 min (bands at 308 k-points) on 16 vCPUs (Intel Xeon), summing to 4.3 min.", "BoltzTraP2, band interpolation and Boltzmann transport (20 atoms, 12 bands, 414 irreducible k-points): 12 s on 4 vCPUs (AMD EPYC).", "Together these used 69 vCPU-minutes."]}}